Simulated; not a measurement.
{"formula": "Sm", "space_group": "R-3m", "property": "sound speeds, the Debye temperature, and rough estimates of the thermal conductivity", "method": {"name": "Christoffel's equation for sound, starting from the crystal as relaxed in MS2", "program": "VASP 6.6.1", "run_in": "MS2", "by_quantity": ["Debye temperature, longitudinal speed of sound, transverse speed of sound: MS2, from the elastic constants"], "in_general": "The elastic constants, from strained cells in the ground state's own method, give the speeds and the Debye temperature. Cahill's model gives the conductivity of a glass, and Slack's formula a rough one for the crystal, with no scattering calculated and the anharmonicity guessed from Poisson's ratio. In our test on 51 measured crystals, with r²SCAN's elastic constants, Slack's was typically off by a factor of 2.6, either way. The ground state's own program gives the stresses. Our own scripts fit the elastic constants to them, and apply the published formulas.", "caveats": ["Our PAW files hold the 4f electrons of Sm in the core, as those of a trivalent ion, so its 4f moments and levels are left out unless a method treats that shell by name."]}, "values": {"longitudinal_sound_speed_of_a_polycrystal_in_km/s": 3.02, "shear_sound_speed_of_a_polycrystal_in_km/s": 1.77, "Debye_mean_of_the_sound_speeds_in_km/s": 1.95, "highest_sound_speed_in_any_direction_in_km/s": 3.21, "lowest_sound_speed_in_any_direction_in_km/s": 1.58, "acoustic_impedance_of_a_polycrystal_in_MRayl": 23.6, "Debye_temperature_from_the_elastic_constants_in_K": 183, "least_lattice_thermal_conductivity_at_300_K_by_Cahill's_model_in_W/(m_K)": 0.35, "lattice_thermal_conductivity_at_300_K_by_Slack's_formula_in_W/(m_K)": null}, "structure": {"cell": {"a": 3.587, "c": 25.853}, "sites": [["Sm", "3a", 0, 0, 0], ["Sm", "6c", 0, 0, 0.2226]], "relaxed_in": "MS2", "starting_structure": "a measured one from the Crystallography Open Database"}, "notes_on_the_results": {"notes": ["Sound, from the elastic constants by VASP's MS2: in a polycrystal 3.02 km/s lengthwise and 1.77 in shear, from a bulk modulus of 38.8 GPa, a shear modulus of 24.3 GPa and a density of 7.80 g/cm³. Its acoustic impedance is 23.6 MRayl.", "The three waves' speeds in km/s are 3.08, 1.87 and 1.58 along a; 3.21, 1.65 and 1.65 along c. Over all directions they range from 1.58 to 3.21.", "Debye temperature: 183 K, from a mean speed of 1.95 km/s, which is over the single crystal's directions and weights the slowest waves most.", "Cahill's model gives 0.35 W/(m K) at 300 K for the conductivity that its lattice would have as a glass, which is roughly the least that it could have.", "In MS2 it is a metal, whose electrons carry and scatter heat, so Slack's estimate is left out."]}, "run_times": {"this_calculation": ["The learned potential PET-OMat, finite-difference Hessian to precondition DFT's relaxation, 4 runs (3 atoms): 9 s each on 4 vCPUs (AMD EPYC), summing to 36 s.", "VASP, MS2 relaxation in a fixed cell for the elastic constants, 4 runs (3 atoms, 21×21×21 k-mesh): from 12 min (2 steps) to 17 min (3 steps) on 32 vCPUs, summing to 60 min.", "Together these used 32 vCPU-hours."]}}